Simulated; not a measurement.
{"formula": "PdS2O6F2", "space_group": "P-3", "property": "band gap", "method": {"name": "HSE06, without phonons or spin–orbit coupling", "program": "dft", "known_error": "In our one test on a magnet of a 4d or 5d metal HSE06's gap was about 2 eV wider than the measured one, and in 44 magnetic insulators of 3d metals it missed by 0.7 eV on average."}, "notes": ["The least direct gap is taken within one spin.", "HSE06's band edges were sought on its k-mesh, at points where the ground state's bands lie at or near their edges, and where its own levels pointed to a narrower gap. So a place that symmetry doesn't fix is usually taken from those bands, and is only rough.", "Excitations within a partly filled d shell can absorb light far below this gap.", "Coordinates of k are in the reciprocal axes of the conventional cell.", "The remaining notes are on the crystal's structure and ground state.", "r²SCAN+rVV10 can choose the wrong magnetic order, or give one to a crystal that really has none."], "caution": "The crystal's structure or ground state is in some doubt; see the notes after the results.", "structure": {"cell": {"a": 4.985, "c": 6.909}, "sites": [["Pd", "1a", 0, 0, 0], ["S", "2d", "1/3", "2/3", 0.238], ["O", "6g", 0.0536, 0.3806, 0.189], ["F", "2d", "1/3", "2/3", 0.4635]], "relaxed_in": "r²SCAN+rVV10", "starting_structure": "a calculated one from the Alexandria database"}, "values": {"band_gap_eV": 3.49, "gap_type": "between opposite spins", "valence_top_at": "M", "conduction_bottom_at": "near k = (0.31, −0.09, 0.38)", "least_direct_gap_eV": 4.28, "least_direct_gap_at": "near k = (0.37, −0.2, 0.34)"}, "ground_state": {"method": "r²SCAN+rVV10", "program": "dft", "energy_above_hull_meV_per_atom": 0, "band_gap_eV": 1.93, "magnetic_order": "ferromagnetic", "kind_of_order_is_decided_in_this_method": false}, "notes_on_the_results": {"notes": ["The valence top is in the majority spin, and the conduction bottom in the other.", "The remaining notes are on the crystal's structure and ground state.", "The magnetic order is undecided, since the lowest states are too close to rank with confidence."]}, "run_times": {"this_property": ["HSE06 single point with band energies (11 atoms, 48 k-points, bands at 4 k-points, spin-polarised): 25 s on 16 vCPUs (AMD EPYC)."]}}